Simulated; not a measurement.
{"material": "amorphous Si₁₂Sb₁₁Te₇₇", "family": "chalcogenide glasses", "design": {"Ge": 0, "As": 0, "Sb": 11, "Si": 12, "Ga": 0, "chalcogens": {"Te": 100}}, "nominal_atomic_percent": {"Si": 12, "Sb": 11, "Te": 77.0}, "method": "One small cell of this glass, which a learned potential quenched from the melt. r²SCAN-D3 in the DFT code relaxed the atoms without spin, in a cell whose volume the potential had set, and HSE06 was run on the result. A gap lies between a cell's highest filled and lowest empty levels at Γ. The gap without tail states leaves about four orbitals per hundred atoms out of each band. The formation energy is from the elements' crystals, with no correction. The quench is many orders of magnitude faster than any real melt's, and the glass has no hydrogen or pores, so a deposited film may be denser or lighter. This composition may crystallise or unmix when it is really melted. In tests r²SCAN-D3 lowered the potential's resting cells by 20 to 75 meV/atom, so the potential's structures are approximate. No glass with Sb and without Ge was compared with measurements. In such selenides this potential has given Sb four Se at 2.72 Å, where measured Ge–Ga–Sb–Se glasses have three at 2.58 Å, so this network may be its artefact.", "check_against_measurements": "None of these values has been checked against measurements.", "atoms_in_the_cell": {"Sb": 10, "Si": 9, "Te": 62}, "shows_crystalline_order": false, "formation_energy_ev_per_atom": 0.037, "r2scan_gap_ev": 0.42, "r2scan_gap_without_tail_states_ev": 1.009, "hse06_gap_ev": 0.698, "hse06_gap_without_tail_states_ev": 1.332, "relaxation": {"converged": true, "steps": 36, "energy_change_ev": -3.348, "largest_force_left_ev_per_angstrom": 0.046}, "structure_from_the_learned_potential": {"cubic_cell_side_angstrom": 14.263, "positions_angstrom": {"Sb": [[4.612, 11.147, 1.105], [11.156, 2.675, 3.614], [8.803, 11.766, 12.353], [0.585, 8.543, 6.829], [10.716, 8.613, 0.097], [7.515, 3.823, 2.108], [3.505, 1.317, 9.979], [3.944, 6.586, 12.172], [13.597, 4.951, 1.335], [12.183, 6.252, 9.559]], "Si": [[9.559, 12.891, 8.981], [12.14, 13.525, 2.068], [6.497, 0.639, 7.405], [5.221, 3.302, 9.675], [13.324, 5.1, 5.661], [3.798, 5.089, 1.555], [3.965, 1.002, 1.843], [1.22, 13.992, 0.587], [13.926, 2.97, 8.988]], "Te": [[3.841, 5.381, 9.486], [0.273, 11.197, 5.765], [11.967, 12.365, 8.378], [11.54, 3.161, 9.726], [5.672, 5.399, 14.141], [13.835, 5.747, 11.82], [3.424, 7.198, 2.925], [13.29, 8.946, 9.122], [9.568, 0.025, 11.067], [4.171, 10.48, 4.47], [5.785, 13.749, 9.508], [3.989, 10.045, 7.301], [3.438, 6.155, 5.734], [10.867, 10.96, 5.76], [2.826, 1.903, 7.254], [2.129, 13.925, 2.971], [9.883, 6.974, 11.275], [10.636, 10.149, 2.616], [9.63, 6.661, 4.219], [7.869, 8.817, 13.81], [6.213, 14.078, 1.775], [3.969, 10.362, 10.993], [0.202, 1.012, 7.464], [12.203, 0.161, 4.409], [8.348, 10.789, 9.688], [8.469, 2.079, 4.169], [8.871, 14.192, 6.903], [14.255, 8.316, 12.819], [1.86, 4.649, 0.003], [6.438, 12.057, 4.649], [13.209, 0.876, 0.423], [11.44, 10.726, 12.595], [9.425, 7.28, 7.083], [11.312, 3.717, 6.257], [13.242, 11.234, 2.162], [4.883, 0.004, 5.557], [8.146, 5.684, 9.549], [13.79, 7.769, 1.304], [1.042, 2.796, 11.077], [3.357, 8.655, 0.401], [6.884, 1.364, 13.699], [3.063, 1.077, 13.741], [9.73, 13.067, 1.423], [0.996, 11.698, 13.797], [8.411, 9.766, 6.212], [13.019, 13.546, 10.768], [9.636, 1.493, 0.11], [0.53, 5.104, 7.77], [1.989, 12.152, 7.68], [7.107, 9.999, 1.914], [6.977, 5.891, 4.004], [6.408, 3.167, 7.417], [7.172, 3.501, 11.276], [1.295, 12.374, 11.022], [5.31, 12.064, 12.707], [5.625, 7.628, 6.471], [9.945, 5.37, 1.342], [0.421, 4.039, 3.82], [4.328, 3.162, 3.176], [12.849, 7.51, 5.07], [10.195, 4.13, 13.086], [5.862, 8.295, 10.89]]}}, "structure_relaxed_by_dft": {"cubic_cell_side_angstrom": 14.263, "positions_angstrom": {"Sb": [[4.741, 10.759, 1.099], [11.059, 2.792, 3.857], [8.459, 11.327, 12.179], [1.015, 8.379, 7.202], [10.927, 8.598, 13.871], [7.483, 3.907, 2.058], [4.015, 1.624, 10.153], [3.401, 6.724, 12.113], [13.396, 5.126, 1.924], [12.398, 6.562, 9.441]], "Si": [[9.416, 12.69, 8.886], [12.207, 13.732, 2.142], [6.59, 0.533, 7.516], [5.784, 3.514, 9.808], [13.468, 4.95, 5.99], [3.479, 4.978, 1.495], [4.01, 0.98, 1.67], [1.162, 14.219, 0.436], [14.052, 2.542, 8.896]], "Te": [[4.32, 5.502, 9.403], [0.702, 10.894, 6.001], [11.824, 12.036, 8.54], [11.667, 1.804, 8.818], [5.125, 5.209, 13.836], [13.27, 5.183, 11.779], [3.354, 7.057, 2.981], [14.083, 8.772, 9.751], [9.252, 14.22, 10.874], [4.547, 10.395, 4.442], [5.745, 13.751, 9.654], [4.563, 9.69, 7.099], [3.308, 5.65, 5.441], [11.214, 10.846, 5.975], [3.386, 2.163, 7.402], [2.272, 13.656, 2.664], [10.091, 7.598, 10.776], [10.674, 10.422, 2.019], [9.561, 6.617, 4.447], [7.58, 8.711, 13.16], [6.312, 14.152, 1.538], [3.629, 10.814, 11.225], [0.929, 0.802, 7.497], [11.923, 0.213, 4.525], [7.898, 10.738, 9.457], [8.312, 2.458, 4.31], [8.83, 13.951, 6.759], [13.75, 8.317, 13.989], [1.344, 4.74, 0.217], [6.514, 12.35, 4.277], [13.292, 1.325, 0.779], [11.26, 10.528, 11.909], [8.934, 7.571, 7.012], [11.226, 3.875, 6.478], [13.409, 11.512, 2.3], [4.857, 0.023, 5.716], [9.077, 5.253, 9.462], [13.608, 7.883, 2.52], [0.452, 2.743, 11.321], [3.055, 8.776, 0.203], [6.804, 1.353, 13.289], [3.016, 1.335, 13.639], [10.048, 12.972, 0.97], [0.611, 12.281, 13.213], [8.539, 10.159, 5.995], [12.161, 14.176, 10.974], [9.248, 1.858, 0.344], [0.653, 4.778, 8.056], [2.492, 11.406, 8.09], [7.487, 9.656, 1.469], [6.886, 6.558, 3.57], [6.778, 3.074, 7.519], [7.653, 3.921, 11.486], [1.026, 13.659, 10.828], [5.239, 12.19, 12.975], [5.834, 6.497, 6.285], [9.523, 5.751, 1.261], [0.373, 3.795, 4.098], [4.2, 3.087, 3.101], [12.971, 7.414, 5.74], [10.647, 3.989, 13.481], [4.924, 8.476, 10.525]]}}, "run_times": ["a learned potential's quench at 0.5 K/ps in LAMMPS, 4 melts to a run, 4 runs (400 atoms): 3,813 to 3,825 s each on 4 vCPUs (Intel Xeon).", "a learned potential's quench of 6 small cells in LAMMPS (79 atoms): 218 s on 4 vCPUs (AMD EPYC).", "r²SCAN-D3 relaxation, 6 runs (79 to 81 atoms): 217 to 911 s each on 16 vCPUs (AMD EPYC, Intel Xeon).", "r²SCAN-D3 single point, 6 runs (79 to 81 atoms): 9 to 29 s each on 16 vCPUs (AMD EPYC, Intel Xeon).", "HSE06 single point, 6 runs (79 to 81 atoms): 29 to 92 s each on 16 vCPUs (AMD EPYC, Intel Xeon)."]}